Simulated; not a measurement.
{"conductor": "Mo (bcc)", "grain_boundary": "asymmetric 35.4° boundary (1 -4 1)/(-11 -4 5) (Σ27)", "guest": "O", "series": ["One O atom in each repeat of the asymmetric 35.4° boundary (1 -4 1)/(-11 -4 5) (Σ27) of Mo (bcc)"], "method_of_the_energies": "Plane-wave PAW DFT in our DFT code, at 0 K, without vibrations or spin–orbit coupling. The periodic cell has 250 atoms, and two boundaries about 16 Å apart, which an inversion makes alike. r²SCAN relaxed its atoms (to 0.015 eV/Å, on a coarser mesh, and without the program's test for saddles) and its third vector. The energies are single points on a mesh of 16 k-points in the whole zone, in a single layer along the normal, with a Gaussian smearing of 0.15 eV extrapolated to none, and with the search for lower electronic states on. Those in PBEsol and RPBE are on r²SCAN's structures, scaled evenly to each method's own bulk volume. The plane waves fade out smoothly around 540 eV in r²SCAN, 510 eV in PBEsol and 510 eV in RPBE. The segregation energy is the cost of moving the guest to the boundary from the perfect crystal, so a negative one favours the boundary. In the perfect crystal the guest has the lowest of 3 forms that r²SCAN relaxed, in holes that a learned potential proposed or in an atom's place. That cell is fixed, and has 144 sites and 64 k-points. Any of the host's atoms that are gained or lost count at the bulk's energy. The clean boundary has the same cutoffs and k-points.", "method_of_the_resistance": "Landauer transmission at zero bias between two semi-infinite perfect crystals, from plane-wave PAW DFT in our DFT code, in r²SCAN, PBEsol and LAK (the meta-GGA of Lebeda, Aschebrock and Kümmel), all on one structure. The junction's potential comes from a slab of 367 atoms, with about 15 Å or more of each crystal, k-points that span 38 Å or more, a Gaussian smearing of 0.1 eV and no search for lower electronic states. Each crystal's potential comes from a bulk run of its own. The plane waves fade out smoothly around 540 eV in r²SCAN, 510 eV in PBEsol and 570 eV in LAK. The conductance per area, G, is averaged over the electrons' energies at 300 K, with the atoms at rest, and is summed over 42 inequivalent k-points in r²SCAN, on a fixed mesh of 10×8. With G₁ and G₂ the perfect crystals' ballistic conductances, the specific resistance is 1/G − (1/G₁ + 1/G₂)/2, a formula that takes the arriving electrons' directions to be randomised. 1 fΩ m² is 10⁻¹⁵ Ω m². The junction is one boundary of the periodic cell, cut midway to the next on each side, and not relaxed again. The program's second, refined self-consistent run was left out.", "structure_found_by": "The clean boundary is the lowest that r²SCAN relaxed after a search on learned potentials. The learned potential PET-MAD relaxed one O atom in each of 211 of the boundary's holes, which gave 87 unlike sites that lie within 4 Å of its plane and beside a disturbed atom. This series takes that potential's three lowest, and others spread evenly over its ranks. This one was number 18 from the lowest, and r²SCAN relaxed it, with no annealing. The guests repeat with the cell.", "tests": "For three lone O and C atoms at such boundaries in Ru and Cu, finer meshes at the boundary changed the segregation energy by at most 0.025 eV (2.5%). A finer sum over k-points, with 15 Å of each crystal in place of 11, changed the added resistance by at most 3% of itself. Thicker grains weren't tested with a guest. Without one, grains about 1.7 times as thick changed the resistance by 7% in MoSi2, by 4% in Cu and by under 2% in seven other conductors. On 15 ordered grain boundaries in 11 conductors, 25 Å of each crystal in the slab changed the resistance by at most 0.5%. As a second code, SIESTA with TBtrans repeated 21 of our smaller general boundaries and faults in PBEsol, on the same structures and by the same formula. Of those, 9 had guests, and all were drawn at random. Our DFT code's whole resistance differed from SIESTA's by a median 0.9%, and by at most 19%.", "lab_check": "We found no usable measurement of what a known amount of an impurity adds to a boundary's resistance. On elemental metals' clean boundaries this method missed its lab check, as in earlier studies, since real polycrystals resisted up to several times as much. These energies haven't been compared with measurements.", "geometry": {"chosen": "At random, from the boundaries with unlike planes on the two sides that fit a small periodic cell, are turned by over 15° and lie over 10° from a symmetric one, leaving out those near Σ3 to Σ11. It stands for a general boundary, but isn't a draw from a real film's.", "lower grain": {"plane": "(1 -4 1)", "along_x": "[-1 -1 -3]"}, "upper grain": {"plane": "(-11 -4 5)", "along_x": "[-1 -1 -3]"}, "disorientation_deg": 35.4, "that_smallest_equivalent_rotation's_axis_from_the_boundary's_normal_deg": 18, "sigma": 27, "largest_strain_of_either_grain_in_the_plane_percent": 0.0, "r²SCAN_lattice_constants_A": [3.151, 3.151, 3.151]}, "doubts": ["Some of these results are doubtful; see the notes after them."], "guests_per_nm2": 0.79, "segregation_energy_eV": {"r²SCAN": -2.17, "PBEsol": -2.29, "RPBE": -2.14}, "resistance": {"r²SCAN": {"specific_resistance_fOhm_m2": 1.06, "conductance_per_fOhm_m2": 0.5323, "perfect_crystal's_ballistic_conductance_per_fOhm_m2": {"lower grain": 1.23, "upper grain": 1.21}, "percent_of_channels_reflected": {"lower grain": 56.7, "upper grain": 56.0}, "percent_that_must_reflect_for_want_of_a_channel_at_the_same_wavevector_of_this_cell": {"lower grain": 3.0, "upper grain": 2.0}, "change_in_the_resistance_on_every_other_k_point_percent": -0.4}, "PBEsol": {"specific_resistance_fOhm_m2": 1.01, "conductance_per_fOhm_m2": 0.5545, "perfect_crystal's_ballistic_conductance_per_fOhm_m2": {"lower grain": 1.27, "upper grain": 1.25}, "percent_of_channels_reflected": {"lower grain": 56.3, "upper grain": 55.7}, "percent_that_must_reflect_for_want_of_a_channel_at_the_same_wavevector_of_this_cell": {"lower grain": 3.0, "upper grain": 2.0}, "change_in_the_resistance_on_every_other_k_point_percent": 0.0}, "LAK": {"specific_resistance_fOhm_m2": 1.12, "conductance_per_fOhm_m2": 0.5063, "perfect_crystal's_ballistic_conductance_per_fOhm_m2": {"lower grain": 1.19, "upper grain": 1.16}, "percent_of_channels_reflected": {"lower grain": 57.3, "upper grain": 56.5}, "percent_that_must_reflect_for_want_of_a_channel_at_the_same_wavevector_of_this_cell": {"lower grain": 4.0, "upper grain": 2.0}, "change_in_the_resistance_on_every_other_k_point_percent": -0.9}}, "its_range_across_methods_as_percent_of_their_mean": 10.8, "resistivity_that_one_such_boundary_across_a_line_every_10_nm_would_add_uOhm_cm": {"r²SCAN": 10.6, "PBEsol": 10.1, "LAK": 11.2}, "the_clean_boundary": {"r²SCAN_energy_J_m2": 2.17, "specific_resistance_fOhm_m2": {"r²SCAN": 0.944, "PBEsol": 0.908, "LAK": 0.996}}, "added_resistance": {"fOhm_m2": {"r²SCAN": 0.114, "PBEsol": 0.101, "LAK": 0.128}, "as_percent_of_the_clean": {"r²SCAN": 12.1, "PBEsol": 11.1, "LAK": 12.9}, "agreement": "Every method has the resistance rise.", "fOhm_m2_on_every_other_k_point": {"r²SCAN": 0.111, "PBEsol": 0.1, "LAK": 0.124}}, "the_boundary": {"about": "In r²SCAN, against the perfect crystal with as many atoms. An atom is disturbed if its dozen or so nearest neighbours lie, as a root mean square, over 0.27 Å from their places on either side. Those counts, the distances and the holes are of the host's atoms alone. A guest's neighbours reach to 1.25 times its shortest bond to another element, allowing for the atoms' sizes.", "guests": [{"height_over_the_boundary's_plane_A": 2.3, "neighbours_A": [["Mo", 2.11], ["Mo", 2.12], ["Mo", 2.14], ["Mo", 2.15], ["Mo", 2.16], ["Mo", 2.4]], "Voronoi_volume_A3": 10.7, "Bader_charge_e": -1.26}], "the_guest_in_the_bulk": {"sort": "an added atom", "neighbours_A": [["Mo", 1.94], ["Mo", 1.94], ["Mo", 2.12], ["Mo", 2.2], ["Mo", 2.28], ["Mo", 2.42]], "Voronoi_volume_A3": 9.8, "Bader_charge_e": -1.28}, "farthest_that_a_host_atom_moved_A": 1.09, "with_the_guests": {"repeat's_area_A2": 126.3, "excess_volume_A3_per_A2": 0.28, "disturbed_atoms_per_nm2": 35.6, "thickness_of_their_layer_A": 7.6, "change_in_pairs_within_3.8_A_per_nm2": {"Mo–Mo": -7.9}, "shortest_distances_A": {"Mo–Mo": {"here": 2.45, "in_the_bulk": 2.73}}, "roomiest_hole's_distance_to_its_atoms_A": {"here": 2.24, "in_the_bulk": 1.76}}, "clean": {"repeat's_area_A2": 126.3, "excess_volume_A3_per_A2": 0.23, "disturbed_atoms_per_nm2": 28.5, "thickness_of_their_layer_A": 4.8, "change_in_pairs_within_3.8_A_per_nm2": {"Mo–Mo": -9.5}, "shortest_distances_A": {"Mo–Mo": {"here": 2.41, "in_the_bulk": 2.73}}, "roomiest_hole's_distance_to_its_atoms_A": {"here": 2.3, "in_the_bulk": 1.76}}}, "structure": {"repeat_in_the_plane_A": [[10.4499, 0.0, 0.0], [0.475, 12.0915, 0.0]], "lower_crystal": {"fills_the_heights_below_A": 0.0, "vectors_A": [[-1.9, -4.0305, 0.0], [5.225, 0.0, 0.0], [-2.85, -1.1196, 0.7426]], "atoms_A": [["Mo", 2.612, 8.621, -0.371]]}, "atoms_between_A": [["Mo", 8.308, 3.486, 0.343], ["Mo", 3.084, 3.485, 0.347], ["Mo", 6.885, 11.53, 0.37], ["Mo", 1.66, 11.529, 0.371], ["Mo", 10.213, 7.49, 0.379], ["Mo", 4.988, 7.49, 0.382], ["Mo", 0.235, 2.369, 1.078], ["Mo", 5.46, 2.369, 1.078], ["Mo", 4.038, 10.396, 1.128], ["Mo", 9.261, 10.396, 1.128], ["Mo", 7.361, 6.38, 1.13], ["Mo", 2.137, 6.378, 1.132], ["Mo", 2.611, 1.242, 1.82], ["Mo", 7.834, 1.243, 1.822], ["Mo", 9.732, 5.27, 1.868], ["Mo", 4.506, 5.269, 1.869], ["Mo", 6.411, 9.277, 1.889], ["Mo", 1.187, 9.274, 1.889], ["Mo", 10.217, 0.109, 2.572], ["Mo", 4.99, 0.111, 2.576], ["Mo", 6.883, 4.166, 2.611], ["Mo", 1.662, 4.162, 2.621], ["Mo", 8.781, 8.153, 2.649], ["Mo", 3.557, 8.151, 2.652], ["Mo", 9.245, 3.057, 3.296], ["Mo", 4.021, 3.057, 3.306], ["Mo", 7.83, 11.069, 3.316], ["Mo", 2.605, 11.068, 3.318], ["Mo", 0.702, 7.045, 3.385], ["Mo", 5.925, 7.048, 3.386], ["Mo", 1.182, 1.932, 3.988], ["Mo", 6.405, 1.936, 3.99], ["Mo", 10.204, 9.945, 4.095], ["Mo", 4.98, 9.949, 4.097], ["Mo", 8.304, 5.937, 4.144], ["Mo", 3.08, 5.93, 4.151], ["Mo", 3.572, 0.792, 4.707], ["Mo", 8.799, 0.79, 4.711], ["Mo", 0.205, 4.837, 4.857], ["Mo", 5.43, 4.84, 4.859], ["Mo", 2.13, 8.821, 4.871], ["Mo", 7.348, 8.824, 4.873], ["Mo", 6.433, 11.745, 5.501], ["Mo", 1.211, 11.736, 5.503], ["Mo", 7.778, 3.804, 5.661], ["Mo", 9.74, 7.708, 5.663], ["Mo", 4.511, 7.698, 5.665], ["Mo", 2.56, 3.802, 5.706], ["Mo", 10.124, 2.606, 6.147], ["Mo", 4.885, 2.629, 6.182], ["Mo", 8.778, 10.649, 6.265], ["Mo", 3.551, 10.641, 6.268], ["Mo", 1.603, 6.573, 6.389], ["Mo", 6.832, 6.582, 6.392], ["Mo", 2.173, 1.528, 6.745], ["Mo", 7.395, 1.543, 6.752], ["Mo", 0.713, 9.548, 7.065], ["Mo", 5.93, 9.56, 7.071], ["Mo", 9.346, 5.404, 7.266], ["Mo", 4.149, 5.376, 7.302], ["Mo", 4.619, 0.375, 7.589], ["Mo", 9.864, 0.354, 7.61], ["Mo", 2.963, 8.14, 7.765], ["Mo", 8.178, 8.172, 7.767], ["Mo", 0.784, 2.863, 8.548], ["Mo", 5.988, 2.839, 8.578], ["Mo", 7.585, 12.065, 8.616], ["Mo", 8.615, 3.135, 8.639], ["Mo", 1.921, 0.065, 8.709], ["Mo", 3.333, 3.025, 8.877], ["Mo", 10.674, 7.58, 8.883], ["Mo", 5.445, 7.589, 8.894], ["Mo", 6.94, 5.38, 8.975], ["Mo", 1.743, 5.366, 8.989], ["Mo", 4.064, 10.068, 9.018], ["Mo", 9.332, 10.078, 9.032], ["Mo", 9.658, 0.787, 10.024], ["Mo", 4.461, 0.749, 10.032], ["Mo", 6.377, 10.417, 10.081], ["Mo", 1.166, 10.416, 10.096], ["Mo", 9.242, 5.85, 10.289], ["Mo", 4.005, 5.827, 10.327], ["Mo", 7.808, 8.118, 10.358], ["Mo", 2.581, 8.119, 10.363], ["O", 8.53, 2.495, 10.649], ["Mo", 5.359, 3.606, 10.871], ["Mo", 0.201, 3.597, 10.873], ["Mo", 6.845, 1.225, 11.051], ["Mo", 1.629, 1.233, 11.088], ["Mo", 8.736, 10.976, 11.399], ["Mo", 3.511, 10.975, 11.407], ["Mo", 4.958, 8.639, 11.554], ["Mo", 10.188, 8.632, 11.558], ["Mo", 6.384, 6.34, 11.707], ["Mo", 1.149, 6.343, 11.708], ["Mo", 2.56, 4.069, 11.918], ["Mo", 7.783, 4.073, 11.919], ["Mo", 3.978, 1.764, 12.326], ["Mo", 9.258, 1.707, 12.478], ["Mo", 5.894, 11.484, 12.583], ["Mo", 0.679, 11.483, 12.584], ["Mo", 7.321, 9.165, 12.798], ["Mo", 2.104, 9.162, 12.809], ["Mo", 8.754, 6.852, 12.99], ["Mo", 3.53, 6.863, 12.994], ["Mo", 4.945, 4.602, 13.231], ["Mo", 10.168, 4.604, 13.236], ["Mo", 6.365, 2.268, 13.516], ["Mo", 1.155, 2.26, 13.54], ["Mo", 8.271, 12.02, 13.802], ["Mo", 3.049, 12.02, 13.81], ["Mo", 9.704, 9.67, 14.049], ["Mo", 4.481, 9.678, 14.058], ["Mo", 5.902, 7.391, 14.261], ["Mo", 0.679, 7.389, 14.264], ["Mo", 7.315, 5.096, 14.463], ["Mo", 2.091, 5.095, 14.474], ["Mo", 3.526, 2.804, 14.739], ["Mo", 8.746, 2.808, 14.763], ["Mo", 4.941, 0.453, 15.013], ["Mo", 10.186, 0.436, 15.055], ["Mo", 6.845, 10.213, 15.282], ["Mo", 1.631, 10.218, 15.287], ["Mo", 8.273, 7.9, 15.512], ["Mo", 3.05, 7.9, 15.521]], "upper_crystal": {"fills_the_heights_above_A": 15.632, "vectors_A": [[-5.225, 0.0, 0.0], [-0.475, -12.0915, 0.0], [1.425, -2.3138, 0.2475]], "atoms_A": [["Mo", 3.049, 7.922, 15.508]]}}, "notes_on_the_results": {"doubts": ["The host has changed its form, which the added resistance includes. With the guests taken out again, r²SCAN relaxes it to 0.06 eV a repeat above the clean form, where it has 1.02 fΩ m² against the clean form's 0.944."]}, "run_times": ["relaxations of the guest in the boundary's holes, on the learned potential PET-MAD (250 atoms): 945 s on 32 vCPUs (AMD EPYC).", "r²SCAN relaxation of the boundary with its guest, in our DFT code (250 atoms): 22 s on one H200.", "r²SCAN single points of the grains' perfect crystals, in our DFT code, 2 runs (1 atoms): 8 to 16 s each on one H200.", "r²SCAN relaxation of the clean boundary, in our DFT code (248 atoms): 13 s on one H200.", "relaxations of the guest in the perfect crystal's holes, on the learned potential PET-MAD (145 atoms): 72 s on 32 vCPUs (AMD EPYC).", "r²SCAN relaxation of the guest in the perfect crystal, in our DFT code, 3 runs (144 to 145 atoms): 22 to 33 s each on one H200.", "r²SCAN single point of the perfect supercell, in our DFT code, 2 runs (144 atoms): 8 to 79 s each on one H200.", "r²SCAN single point of the guest in the perfect crystal, in our DFT code (145 atoms): 90 s on one H200.", "PBEsol relaxation of the bulk, in our DFT code (1 atoms): 7 s on 16 vCPUs (AMD EPYC).", "PBEsol single point of the guest in the perfect crystal, in our DFT code (145 atoms): 57 s on one H200.", "PBEsol single point of the perfect supercell, in our DFT code (144 atoms): 38 s on one H200.", "RPBE relaxation of the bulk, in our DFT code (1 atoms): 9 s on 16 vCPUs (AMD EPYC).", "RPBE single point of the guest in the perfect crystal, in our DFT code (145 atoms): 58 s on one H200.", "RPBE single point of the perfect supercell, in our DFT code (144 atoms): 38 s on one H200.", "r²SCAN single point of the bicrystal with its guests, in our DFT code (250 atoms): 186 s on one H200.", "PBEsol single point of the bicrystal with its guests, in our DFT code (250 atoms): 92 s on one H200.", "PBEsol single points of the grains' perfect crystals, in our DFT code (1 atoms): 12 s on one H200.", "RPBE single point of the bicrystal with its guests, in our DFT code (250 atoms): 95 s on one H200.", "RPBE single points of the grains' perfect crystals, in our DFT code (1 atoms): 26 s on one H200.", "r²SCAN single point of the bicrystal, in our DFT code (248 atoms): 186 s on one H200.", "PBEsol single point of the bicrystal, in our DFT code (248 atoms): 91 s on one H200.", "RPBE single point of the bicrystal, in our DFT code (248 atoms): 102 s on one H200.", "r²SCAN transmission in our DFT code (367 atoms): 623 s on one H100.", "PBEsol transmission in our DFT code, 2 runs (366 to 367 atoms): 307 to 330 s each on one H200.", "LAK transmission in our DFT code, 2 runs (366 to 367 atoms): 375 to 398 s each on one H200.", "r²SCAN transmission in our DFT code, 2 runs (366 atoms): 341 to 344 s each on one H200.", "r²SCAN relaxation of the boundary with its guests taken out again, in our DFT code (248 atoms): 18 s on one H200."]}